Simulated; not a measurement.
{"formula": "Li2MnSnS4", "space_group": "Pc", "property": "altermagnetism and spin splitting", "method": {"name": "r²SCAN", "program": "dft", "known_error": "Its classing of a given order agreed with a second analysis for all 137 antiferromagnets in our tests, so it is as sure as the calculated order and structure."}, "notes": ["In the calculated order, spins are opposed in half of the Mn–Mn pairs at 5.65 Å and in all at 6.45 Å. The real crystal's pattern can be another.", "The values leave out spin–orbit coupling.", "The remaining notes are on the crystal's structure and ground state.", "r²SCAN can choose the wrong magnetic order, or give one to a crystal that really has none."], "caution": "The crystal's structure or ground state is in some doubt; see the notes after the results.", "values": {"is_altermagnet": false, "largest_spin_moment_within_a_sphere_μB": 4.2, "best_other_order_less_best_altermagnet_meV_per_magnetic_atom": -2.8}, "structure": {"cell": {"a": 6.451, "b": 6.847, "c": 10.274, "beta": 128.74}, "sites": [["Li", "2a", 0, 0.1607, 0], ["Li", "2a", 0.2514, 0.332, 0.7531], ["Mn", "2a", 0.7458, 0.3294, 0.2491], ["Sn", "2a", 0.4971, 0.1702, 0.5012], ["S", "2a", 0.1221, 0.1771, 0.4997], ["S", "2a", 0.3752, 0.3303, 0.2537], ["S", "2a", 0.6216, 0.1611, 1.0027], ["S", "2a", 0.8648, 0.3363, 0.7467]], "relaxed_in": "r²SCAN", "starting_structure": "a calculated one from the Materials Project"}, "ground_state": {"method": "r²SCAN", "program": "dft", "energy_above_hull_meV_per_atom": 0, "magnetic_order": "antiferromagnetic"}, "notes_on_the_results": {"notes": ["It isn't an altermagnet, since a translation takes one spin's atoms to the other's, which makes the two spins' bands the same at every k-point. Of the orders that were searched, the best altermagnet lies 2.8 meV per Mn higher. That compares the best order of each sort on the structure and k-points of the search's rougher runs, and so leaves out what each gains by relaxing.", "The remaining notes are on the crystal's structure and ground state.", "Without a U, the gap in r²SCAN of a compound with moments on an open d shell can be several times too narrow."]}}